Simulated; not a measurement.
{"formula": "Nb6PtC4", "space_group": "Cmcm", "property": "plasma frequency and Fermi velocity", "method": {"name": "r²SCAN", "program": "The DFT code and BoltzTraP2 26.3.1", "known_error": "In our tests on 28 metals, its plasma frequencies missed the measured ones by 13% in the median and were mostly too high, most of all in the magnets Fe and FeSn, at 1.7 and 2.6 times the measured."}, "notes": ["BoltzTraP2 interpolated the bands from 408 irreducible k-points. The sums over the Fermi surface are at 300 K, without spin–orbit coupling. The plasma frequency is Drude's, unscreened. All electrons are taken to have one mean free path λ, which isn't calculated. Correlations that make electrons heavier are left out."], "values": {"plasma_frequency_eV": 3.24, "rms_fermi_velocity_1e5_m_per_s": 3.56, "resistivity_times_mean_free_path_1e-16_ohm_m2": 17.9, "lowest_plasma_frequency_eV": 2.3, "highest_plasma_frequency_eV": 4.37, "resistivity_times_mean_free_path_along_best_axis_1e-16_ohm_m2": 10.1, "resistivity_times_mean_free_path_along_worst_axis_1e-16_ohm_m2": 31.7}, "structure": {"cell": {"a": 3.205, "b": 10.78, "c": 16.77}, "sites": [["Nb", "4a", 0, 0, 0], ["Nb", "4c", 0, 0.1395, 0.25], ["Nb", "8f", 0, 0.2809, 0.5776], ["Nb", "8f", 0, 0.4615, 0.148], ["Pt", "4c", 0, 0.8347, 0.25], ["C", "8f", 0, 0.0907, 0.1227], ["C", "8f", 0, 0.3612, 0.0397]], "relaxed_in": "r²SCAN", "starting_structure": "a calculated one from the Alexandria database"}, "ground_state": {"method": "r²SCAN", "program": "dft", "energy_above_hull_meV_per_atom": 30, "magnetic_order": "none"}, "notes_on_the_results": {"notes": ["The plasma frequency is 4.37 eV along a, 2.66 along c and 2.30 along b, with a root mean square of 3.24. On their own k-mesh, these sums have 0.42 states per eV and atom at the Fermi level.", "The resistivity times λ is 10.1 × 10⁻¹⁶ Ω m² along a, 27.5 along c and 31.7 along b, with a harmonic mean of 17.9."]}, "run_times": {"this_property": ["r²SCAN single point with band energies, 5 runs (22 atoms, 160 k-points): from 18 s (bands at 72 k-points) to 70 s (bands at 320 k-points) on 16 vCPUs (Intel Xeon), summing to 4.0 min.", "BoltzTraP2, band interpolation and Boltzmann transport, 3 runs (22 atoms, 11 bands): from 3 s (72 irreducible k-points) to 3 s (408 irreducible k-points) on 4 vCPUs (AMD EPYC), summing to 9 s.", "Together these used 65 vCPU-minutes."]}}